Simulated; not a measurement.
{"formula": "HfTiNi2", "space_group": "R-3m", "property": "Bader charges", "method": {"name": "r²SCAN, with Bader's analysis of the density", "program": "our DFT code", "known_error": "In our tests on over 100 crystals, our DFT code's and VASP's mean charges of an element differed by 0.01 e in the median, and by about 0.3 e at most, in perchlorates, where our DFT code's match a calculation with all the electrons."}, "notes": ["A Bader charge is not an oxidation state: in a salt it's usually smaller, and in an alloy it also counts how the atoms share the space.", "Our own script averages the atoms' charges, and gives any maximum of the density on a bond between two like atoms of a non-metal or metalloid to those atoms.", "Electrons between the atoms, as in an electride, count as an atom's unless the density has a maximum there.", "The values leave out spin–orbit coupling."], "structure": {"cell": {"a": 4.162, "c": 11.998}, "sites": [["Hf", "3a", 0, 0, 0], ["Ti", "3b", 0, 0, 0.5], ["Ni", "6c", 0, 0, 0.2173]], "relaxed_in": "r²SCAN", "starting_structure": "a calculated one from the Alexandria database"}, "values": {"mean_charges_e": {"Hf": 1.51, "Ti": 1.3, "Ni": -1.4}, "mean_basin_volumes_Å3": {"Hf": 14.4, "Ti": 10.5, "Ni": 17.5}}, "ground_state": {"method": "r²SCAN", "program": "our DFT code", "energy_above_hull_meV_per_atom": 62, "magnetic_order": "none"}, "notes_on_the_results": {"notes": ["The remaining notes are on the crystal's structure and ground state.", "Another structure of this formula, one from Alexandria in space group P2_1/m, lies 61 meV per atom below the crystal."]}, "run_times": {"this_property": ["Our DFT code, r²SCAN single point with Bader charges (4 atoms, 3,584 k-points): 56 s on 4 vCPUs (Intel Xeon)."]}}